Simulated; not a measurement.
{"formula": "NaLiCeCl6", "space_group": "P-31c", "property": "spin–orbit splittings at the band edges", "method": {"name": "r²SCAN with spin–orbit coupling", "program": "dft", "known_error": "In our tests on 11 semiconductors with no atom heavier than tellurium, r²SCAN's split-off energies were typically 5% under the measured ones (in Carrier and Wei, arXiv:cond-mat/0403409), while its gaps are usually too narrow, and its spin splittings have had only one test against measurement (Sakano et al., arXiv:1205.3005)."}, "notes": ["The bands, and so the gap, were made self-consistent with spin–orbit coupling, with no atom moved.", "The crystal has an inversion, which with time reversal keeps every level twofold, so no band's spins are split.", "Coordinates of k are in the reciprocal axes of the conventional cell.", "The remaining notes are on the crystal's structure and ground state.", "The gap of a halide in r²SCAN+rVV10 is typically 25 to 35% too narrow, by our tests."], "values": {"r²SCAN_gap_without_the_coupling_eV": 1.83, "r²SCAN_gap_with_the_coupling_eV": 1.74, "valence_top_at": "near k = (0.67, −0.33, 0.29)", "conduction_bottom_at": "Γ", "valence_spin_splitting_meV": 0, "valence_spin_splitting_coefficient_α_eV_Å": 0, "conduction_spin_splitting_meV": 0, "conduction_spin_splitting_coefficient_α_eV_Å": 0}, "structure": {"cell": {"a": 6.582, "c": 12.139}, "sites": [["Na", "2b", 0, 0, 0], ["Li", "2c", "1/3", "2/3", 0.25], ["Ce", "2d", "2/3", "1/3", 0.25], ["Cl", "12i", 0.0081, 0.3545, 0.1293]], "relaxed_in": "r²SCAN+rVV10", "starting_structure": "a calculated one from the Alexandria database"}, "ground_state": {"method": "r²SCAN+rVV10", "program": "dft", "energy_above_hull_meV_per_atom": 4, "magnetic_order": "none"}, "notes_on_the_results": {"notes": ["Without the coupling, neither edge is a threefold level that lies clear of the other bands, so no split-off energy is given."]}, "run_times": {"this_property": ["r²SCAN single point, 2 runs (18 atoms): 15 s (32 k-points) and 20 s (108 k-points) on 4 vCPUs (Intel Xeon).", "r²SCAN single point with band energies, 3 runs (18 atoms, 32 k-points): from 9 s (bands at 30 k-points) to 12 s (bands at 42 k-points) on 16 vCPUs (Intel Xeon), summing to 31 s.", "r²SCAN+SOC single point with band energies (18 atoms, 32 k-points, with a search for the band edges over many further k-points): 24 s on 16 vCPUs (Intel Xeon).", "Together these used 17 vCPU-minutes."]}}